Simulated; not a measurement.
{"material": "amorphous AlN on InGaAs₂", "family": "amorphous insulators on silicon, germanium and other cubic channels", "design": {"channel": "InGaAs2", "host": "Al", "guest": null, "share": 0.4, "nitrogen": 1}, "what": "one periodic stack of amorphous AlN and InGaAs₂(001), with two interfaces", "formula": "Al101Ga24In24As40N109", "method": "A stack is periodic, with two abrupt interfaces on InGaAs₂(001), and has no native oxide, interlayer, hydrogen or fixed charge. Both of the channel's faces end in Ga and In. The insulator has just enough extra anions to take the electrons of the faces' cut bonds. The channel is an unstrained, ordered cell of eight atoms, and not a random alloy. The insulator was melted and quenched between the faces by the learned potential PET-MAD, with every mass set to 25 u, under restraints that keep the channel whole, its back bonds free of anions, the anions apart and the film unpolarised. Then r²SCAN relaxed it for up to about eight steps at one k-point, with the channel's inner planes held, and lined up the two sides by the potentials at their atoms. The insulator's edges are medians over 6 cells of the glass alone, which PET-MAD quenched and r²SCAN relaxed. They are from PBE0 with 1/ε∞ of exact exchange, in one snapshot of PET-MAD's zero-point and 300 K vibrations. The channel's edges are HSE06's at r²SCAN's lattice, with the valence edge raised as spin–orbit coupling raises r²SCAN's. The code is our DFT code, but for the channel's lattice and spin–orbit shift and the glass's ε∞, which are VASP's.", "check_against_measurements": {"summary": "This method failed its check, against internal photoemission from one group on 12 channels and photoemission from seven groups on silicon. Between channels, a change in the insulator's conduction edge over the channel's valence edge was 0.68 eV off (root mean square), where 0.5 was allowed and predicting no change gives 0.70. A change of insulator was 0.69 eV off for electrons, against 0.64, and 0.87 for holes, against 0.92. Without silica, both were about twice as far off as predicting no change. Against internal photoemission, the conduction edges of insulators other than silica lay 0.5 eV too low on silicon, on average, and 0.5 eV too high on germanium. Barriers for holes were 0.7 eV too high on average, and Al₂O₃'s and HfO₂'s on silicon 0.9 to 2.3 eV too high. Nine of the alloy channels weren't compared, SiGe among them. The channel's gap, which the barrier for electrons subtracts, is unchecked, as are the density, the permittivity and the bonds.", "properties": {}}, "caveats": ["The potential feels no long-range field, and it sets where the ions near the interface end up, and so the interface's dipole. Melting eight pairs again in r²SCAN moved their mean barriers by up to 0.7 eV, and the standard errors leave that out.", "A stack has a gap if r²SCAN gives it over 0.3 eV at its one k-point. The others are averaged in, and the mean is unsound if they are the majority.", "By our own rule, a cell is partly crystallised if its cations' strongest Bragg peak is over half a perfect crystal's. Glassy ones have 0.15 to 0.4 of it, and some lie between.", "The hybrid's gaps of these glasses can miss those of real films by about 2 eV either way. Silica's is 9.9 eV against a measured 8.9 (Afanas'ev and Stesmans, 2000)."], "this_stack": {"electron_barrier_ev": 1.838, "hole_barrier_ev": 1.28, "r2scan_gap_at_one_k_point_ev": 0.015}, "mean_of_all_stacks": {"electron_barrier_ev": 1.973, "hole_barrier_ev": 1.145, "percent_with_a_gap": 90.0}, "partly_crystallised": false, "strongest_bragg_peak_of_the_cations": 0.14, "mean_atom_of_the_channel_faces": {"bonds_to_insulator_anions": 1.812, "bonds_to_insulator_cations": 0.812, "bonds_along_the_face": 0.125, "share_with_under_four_bonds": 0.188}, "largest_force_left_ev_angstrom": 0.123, "quench_ps": 13.8, "structure_from_learned_potential": {"lattice_angstrom": [[11.782, 0.0, 0.0], [0.0, 11.782, 0.0], [0.0, 0.0, 34.865]], "sites_fractional": [["Ga", 0.0183, 0.0602, 0.4444], ["In", 0.2452, 0.2576, 0.427], ["Ga", 0.8824, 0.5113, 0.4356], ["In", 0.2211, 0.7367, 0.4073], ["Ga", 0.4911, 0.9522, 0.436], ["In", 0.8072, 0.3019, 0.4141], ["Ga", 0.4723, 0.4782, 0.4151], ["In", 0.7689, 0.7633, 0.4225], ["As", 0.1095, 0.3864, 0.3843], ["As", 0.3822, 0.1134, 0.3868], ["As", 0.0973, 0.8938, 0.3818], ["As", 0.3807, 0.6222, 0.3725], ["As", 0.6157, 0.3708, 0.3773], ["As", 0.9054, 0.1291, 0.3821], ["As", 0.6171, 0.8787, 0.3832], ["As", 0.8933, 0.6359, 0.3778], ["Ga", 0.0143, 0.2559, 0.3393], ["In", 0.2498, 0.001, 0.3396], ["Ga", 0.0076, 0.7582, 0.3367], ["In", 0.2403, 0.4882, 0.3366], ["Ga", 0.4919, 0.2406, 0.3391], ["In", 0.7566, 0.0074, 0.3407], ["Ga", 0.5052, 0.7519, 0.3376], ["In", 0.7538, 0.5071, 0.3376], ["As", 0.1151, 0.125, 0.2957], ["As", 0.385, 0.375, 0.2957], ["As", 0.1151, 0.625, 0.2957], ["As", 0.385, 0.875, 0.2957], ["As", 0.6151, 0.125, 0.2957], ["As", 0.885, 0.375, 0.2957], ["As", 0.6151, 0.625, 0.2957], ["As", 0.885, 0.875, 0.2957], ["Ga", 0.0, 0.0, 0.2534], ["In", 0.25, 0.25, 0.2534], ["Ga", 0.0, 0.5, 0.2534], ["In", 0.25, 0.75, 0.2534], ["Ga", 0.5, 0.0, 0.2534], ["In", 0.75, 0.25, 0.2534], ["Ga", 0.5, 0.5, 0.2534], ["In", 0.75, 0.75, 0.2534], ["As", 0.1151, 0.375, 0.2112], ["As", 0.385, 0.125, 0.2112], ["As", 0.1151, 0.875, 0.2112], ["As", 0.385, 0.625, 0.2112], ["As", 0.6151, 0.375, 0.2112], ["As", 0.885, 0.125, 0.2112], ["As", 0.6151, 0.875, 0.2112], ["As", 0.885, 0.625, 0.2112], ["Ga", 0.0, 0.25, 0.169], ["In", 0.25, 0.0, 0.169], ["Ga", 0.0, 0.75, 0.169], ["In", 0.25, 0.5, 0.169], ["Ga", 0.5, 0.25, 0.169], ["In", 0.75, 0.0, 0.169], ["Ga", 0.5, 0.75, 0.169], ["In", 0.75, 0.5, 0.169], ["As", 0.1151, 0.125, 0.1267], ["As", 0.385, 0.375, 0.1267], ["As", 0.1151, 0.625, 0.1267], ["As", 0.385, 0.875, 0.1267], ["As", 0.6151, 0.125, 0.1267], ["As", 0.885, 0.375, 0.1267], ["As", 0.6151, 0.625, 0.1267], ["As", 0.885, 0.875, 0.1267], ["Ga", 0.0039, 0.9967, 0.0849], ["In", 0.2459, 0.2571, 0.0839], ["Ga", 0.999, 0.5049, 0.0837], ["In", 0.2505, 0.7492, 0.0829], ["Ga", 0.5049, 0.9968, 0.0856], ["In", 0.7506, 0.2489, 0.0832], ["Ga", 0.4996, 0.4987, 0.084], ["In", 0.7388, 0.7606, 0.0851], ["As", 0.1119, 0.3783, 0.0352], ["As", 0.4165, 0.1518, 0.048], ["As", 0.1112, 0.8737, 0.038], ["As", 0.3919, 0.6262, 0.0403], ["As", 0.6175, 0.3764, 0.0406], ["As", 0.9003, 0.1235, 0.0402], ["As", 0.6059, 0.8745, 0.0375], ["As", 0.8716, 0.6292, 0.0473], ["Ga", 0.9678, 0.2864, 0.9903], ["In", 0.278, 0.0072, 0.0242], ["Ga", 0.9325, 0.7459, 0.9933], ["In", 0.2569, 0.5038, 0.9979], ["Ga", 0.541, 0.24, 0.9936], ["In", 0.738, 0.0108, 0.9991], ["Ga", 0.5386, 0.7097, 0.9933], ["In", 0.756, 0.5017, 0.0001], ["N", 0.2466, 0.0203, 0.6466], ["Al", 0.8527, 0.6641, 0.493], ["N", 0.9553, 0.7625, 0.8993], ["Al", 0.5135, 0.4779, 0.6287], ["N", 0.0763, 0.5359, 0.8963], ["N", 0.8829, 0.0882, 0.4782], ["Al", 0.9318, 0.5112, 0.9327], ["N", 0.855, 0.0015, 0.8906], ["N", 0.4587, 0.0196, 0.8101], ["N", 0.5851, 0.0207, 0.8996], ["N", 0.5435, 0.5291, 0.5774], ["N", 0.7219, 0.1281, 0.8287], ["N", 0.0727, 0.6906, 0.8222], ["N", 0.2491, 0.4157, 0.7235], ["Al", 0.8075, 0.6671, 0.7332], ["N", 0.8982, 0.125, 0.7141], ["N", 0.6513, 0.8973, 0.8244], ["N", 0.7148, 0.3562, 0.5836], ["N", 0.374, 0.4983, 0.8039], ["Al", 0.1914, 0.908, 0.9509], ["N", 0.1545, 0.473, 0.6486], ["Al", 0.5474, 0.2269, 0.4439], ["Al", 0.004, 0.8796, 0.7451], ["N", 0.2299, 0.8843, 0.5672], ["N", 0.752, 0.6063, 0.4562], ["Al", 0.3487, 0.5219, 0.7492], ["Al", 0.3501, 0.6715, 0.9296], ["N", 0.5517, 0.0794, 0.4649], ["Al", 0.8975, 0.1999, 0.6322], ["N", 0.9721, 0.6242, 0.6157], ["Al", 0.9188, 0.9509, 0.5042], ["Al", 0.0859, 0.2863, 0.5744], ["Al", 0.5399, 0.7799, 0.6288], ["Al", 0.0261, 0.1891, 0.7377], ["N", 0.3934, 0.1095, 0.593], ["Al", 0.2509, 0.6001, 0.632], ["Al", 0.7699, 0.4376, 0.7889], ["N", 0.7793, 0.2883, 0.7626], ["N", 0.3883, 0.5369, 0.6548], ["N", 0.4229, 0.8732, 0.8724], ["N", 0.6736, 0.1644, 0.9709], ["N", 0.8165, 0.7256, 0.8301], ["Al", 0.4598, 0.8677, 0.8207], ["N", 0.5102, 0.0917, 0.6781], ["N", 0.9284, 0.1693, 0.9508], ["Al", 0.9759, 0.0329, 0.9752], ["Al", 0.6177, 0.0348, 0.8012], ["N", 0.8483, 0.1443, 0.5819], ["N", 0.564, 0.7333, 0.6769], ["Al", 0.6099, 0.4709, 0.7136], ["Al", 0.4968, 0.9868, 0.5933], ["Al", 0.6878, 0.3512, 0.6356], ["Al", 0.618, 0.5937, 0.4827], ["N", 0.0438, 0.617, 0.702], ["N", 0.2983, 0.6754, 0.7221], ["Al", 0.3412, 0.2374, 0.8678], ["N", 0.6169, 0.4464, 0.5054], ["Al", 0.1673, 0.0368, 0.8798], ["Al", 0.7888, 0.8408, 0.7876], ["Al", 0.2736, 0.3939, 0.8236], ["N", 0.6465, 0.6104, 0.9733], ["N", 0.5297, 0.314, 0.629], ["Al", 0.4813, 0.2514, 0.6759], ["Al", 0.7196, 0.007, 0.8663], ["N", 0.3746, 0.9377, 0.7207], ["Al", 0.0943, 0.4665, 0.7021], ["Al", 0.1123, 0.0316, 0.6734], ["N", 0.0666, 0.9833, 0.9315], ["N", 0.0927, 0.714, 0.5351], ["N", 0.4283, 0.3329, 0.4459], ["Al", 0.2503, 0.0274, 0.7428], ["Al", 0.9303, 0.6594, 0.7993], ["Al", 0.3726, 0.6855, 0.4717], ["N", 0.9644, 0.3268, 0.6084], ["Al", 0.184, 0.811, 0.8069], ["N", 0.3151, 0.0955, 0.89], ["N", 0.6642, 0.7236, 0.6059], ["Al", 0.9489, 0.6711, 0.6648], ["Al", 0.16, 0.1038, 0.5045], ["N", 0.1616, 0.8894, 0.855], ["N", 0.1659, 0.8916, 0.7615], ["N", 0.3234, 0.5185, 0.9428], ["N", 0.3794, 0.6992, 0.5262], ["Al", 0.9051, 0.9972, 0.6763], ["Al", 0.7326, 0.0573, 0.5694], ["N", 0.6253, 0.0673, 0.6063], ["N", 0.3646, 0.1537, 0.7498], ["N", 0.0753, 0.4445, 0.5566], ["Al", 0.0319, 0.4769, 0.6125], ["N", 0.6269, 0.0843, 0.7508], ["Al", 0.6604, 0.7472, 0.8403], ["N", 0.9746, 0.564, 0.4793], ["N", 0.3034, 0.0025, 0.966], ["N", 0.8789, 0.3392, 0.5169], ["N", 0.2251, 0.6579, 0.459], ["Al", 0.9689, 0.2099, 0.5008], ["Al", 0.6613, 0.085, 0.6593], ["N", 0.8576, 0.9833, 0.7753], ["N", 0.4414, 0.8296, 0.4639], ["N", 0.8038, 0.7045, 0.6816], ["N", 0.1016, 0.193, 0.4643], ["N", 0.5564, 0.3235, 0.7156], ["Al", 0.3553, 0.1202, 0.9396], ["Al", 0.5972, 0.1669, 0.9227], ["N", 0.3143, 0.6467, 0.8745], ["N", 0.1183, 0.404, 0.819], ["N", 0.4953, 0.5646, 0.7333], ["Al", 0.9507, 0.4834, 0.5263], ["Al", 0.9588, 0.6968, 0.5699], ["Al", 0.6916, 0.6424, 0.6514], ["Al", 0.2348, 0.5111, 0.8959], ["N", 0.6836, 0.775, 0.7501], ["Al", 0.9778, 0.0529, 0.5808], ["N", 0.2408, 0.2904, 0.5857], ["N", 0.8834, 0.8982, 0.9744], ["Al", 0.5437, 0.8521, 0.9069], ["N", 0.4285, 0.8845, 0.6255], ["Al", 0.5382, 0.4983, 0.837], ["N", 0.6223, 0.725, 0.5186], ["Al", 0.8525, 0.1451, 0.7951], ["Al", 0.5995, 0.6432, 0.7644], ["N", 0.457, 0.2462, 0.9428], ["N", 0.357, 0.4211, 0.5299], ["N", 0.8428, 0.8206, 0.482], ["N", 0.7204, 0.5376, 0.7499], ["N", 0.2743, 0.5856, 0.581], ["Al", 0.7752, 0.0361, 0.7333], ["Al", 0.9648, 0.1085, 0.9017], ["Al", 0.7207, 0.0963, 0.4804], ["Al", 0.002, 0.3806, 0.7801], ["Al", 0.4793, 0.0958, 0.5129], ["N", 0.0729, 0.1529, 0.8694], ["N", 0.3151, 0.3865, 0.8788], ["Al", 0.5918, 0.3905, 0.555], ["Al", 0.2308, 0.4439, 0.5627], ["N", 0.4884, 0.2114, 0.8485], ["N", 0.5502, 0.6518, 0.818], ["N", 0.9126, 0.7569, 0.7593], ["N", 0.4719, 0.9555, 0.5415], ["N", 0.4748, 0.5668, 0.4616], ["Al", 0.289, 0.4155, 0.6695], ["Al", 0.0974, 0.8749, 0.5357], ["N", 0.6677, 0.7495, 0.8936], ["N", 0.4828, 0.7427, 0.9421], ["Al", 0.7166, 0.8469, 0.5118], ["Al", 0.7023, 0.4349, 0.8861], ["Al", 0.3239, 0.0078, 0.5544], ["Al", 0.6421, 0.2529, 0.8479], ["Al", 0.1044, 0.643, 0.4881], ["N", 0.3418, 0.778, 0.7995], ["Al", 0.6741, 0.6372, 0.5634], ["N", 0.1552, 0.1294, 0.7171], ["N", 0.7667, 0.2367, 0.6627], ["N", 0.6991, 0.2769, 0.9008], ["Al", 0.259, 0.8756, 0.6212], ["N", 0.2168, 0.7469, 0.6459], ["Al", 0.2703, 0.2485, 0.7196], ["Al", 0.4802, 0.0592, 0.7306], ["Al", 0.0275, 0.801, 0.8561], ["Al", 0.7372, 0.3571, 0.4936], ["Al", 0.8482, 0.2766, 0.7117], ["Al", 0.4546, 0.4267, 0.4885], ["Al", 0.8188, 0.6878, 0.8838], ["N", 0.9954, 0.6275, 0.9648], ["Al", 0.3928, 0.9825, 0.6681], ["N", 0.9916, 0.0721, 0.6369], ["N", 0.0824, 0.9649, 0.491], ["N", 0.0581, 0.1574, 0.5444], ["Al", 0.1657, 0.7104, 0.694], ["Al", 0.6036, 0.6311, 0.9234], ["N", 0.811, 0.539, 0.9], ["N", 0.6963, 0.2442, 0.4618], ["N", 0.6496, 0.493, 0.6595], ["Al", 0.2805, 0.8037, 0.879], ["N", 0.9166, 0.499, 0.8032], ["Al", 0.7902, 0.2548, 0.9451], ["N", 0.7451, 0.9662, 0.6845], ["Al", 0.3813, 0.6439, 0.8252], ["Al", 0.4285, 0.4127, 0.9166], ["N", 0.8657, 0.3893, 0.9648], ["N", 0.7157, 0.9958, 0.5227], ["Al", 0.9189, 0.8969, 0.9216], ["Al", 0.2453, 0.7195, 0.5541], ["Al", 0.4363, 0.6462, 0.6931], ["Al", 0.394, 0.1621, 0.8015], ["N", 0.9565, 0.91, 0.5572], ["N", 0.9959, 0.3528, 0.7239], ["Al", 0.6874, 0.8169, 0.6983], ["Al", 0.4805, 0.8164, 0.5162], ["Al", 0.108, 0.237, 0.8278], ["Al", 0.5305, 0.1981, 0.5937], ["Al", 0.6393, 0.2415, 0.7473], ["N", 0.324, 0.2621, 0.6688], ["N", 0.2146, 0.7664, 0.9305], ["N", 0.9961, 0.2168, 0.7903], ["N", 0.6676, 0.4069, 0.8309], ["N", 0.2671, 0.2323, 0.8203], ["N", 0.8417, 0.6138, 0.5435], ["N", 0.5169, 0.2383, 0.5417], ["Al", 0.8469, 0.2987, 0.57], ["Al", 0.3147, 0.8118, 0.7469], ["N", 0.023, 0.9084, 0.6937], ["Al", 0.352, 0.2563, 0.5474], ["N", 0.5505, 0.4973, 0.8946], ["Al", 0.4539, 0.0383, 0.8667], ["Al", 0.0748, 0.6793, 0.9238], ["Al", 0.045, 0.5244, 0.8418], ["Al", 0.2878, 0.1772, 0.625], ["Al", 0.4085, 0.5664, 0.5539], ["N", 0.3129, 0.1221, 0.5167]]}, "structure_after_r2scan": {"lattice_angstrom": [[11.782, 0.0, 0.0], [0.0, 11.782, 0.0], [0.0, 0.0, 34.865]], "sites_fractional": [["Ga", 0.016, 0.065, 0.4468], ["In", 0.2475, 0.2597, 0.4336], ["Ga", 0.8779, 0.5104, 0.4383], ["In", 0.2203, 0.7377, 0.4087], ["Ga", 0.4908, 0.9494, 0.4394], ["In", 0.8033, 0.3047, 0.4163], ["Ga", 0.4703, 0.4803, 0.4169], ["In", 0.7659, 0.7634, 0.4247], ["As", 0.1193, 0.377, 0.3831], ["As", 0.3781, 0.1203, 0.3857], ["As", 0.0946, 0.8924, 0.3825], ["As", 0.3815, 0.6252, 0.3742], ["As", 0.6126, 0.3724, 0.3786], ["As", 0.9033, 0.1322, 0.3839], ["As", 0.6149, 0.8795, 0.384], ["As", 0.8929, 0.6351, 0.3789], ["Ga", 0.0106, 0.2542, 0.3391], ["In", 0.2473, 0.9987, 0.3401], ["Ga", 0.0075, 0.7577, 0.3369], ["In", 0.2438, 0.493, 0.3368], ["Ga", 0.4925, 0.2434, 0.3392], ["In", 0.7567, 0.0081, 0.3416], ["Ga", 0.5051, 0.7524, 0.3378], ["In", 0.7524, 0.5064, 0.3384], ["As", 0.1151, 0.125, 0.2957], ["As", 0.385, 0.375, 0.2957], ["As", 0.1151, 0.625, 0.2957], ["As", 0.385, 0.875, 0.2957], ["As", 0.6151, 0.125, 0.2957], ["As", 0.885, 0.375, 0.2957], ["As", 0.6151, 0.625, 0.2957], ["As", 0.885, 0.875, 0.2957], ["Ga", 0.0, 0.0, 0.2534], ["In", 0.25, 0.25, 0.2534], ["Ga", 0.0, 0.5, 0.2534], ["In", 0.25, 0.75, 0.2534], ["Ga", 0.5, 0.0, 0.2534], ["In", 0.75, 0.25, 0.2534], ["Ga", 0.5, 0.5, 0.2534], ["In", 0.75, 0.75, 0.2534], ["As", 0.1151, 0.375, 0.2112], ["As", 0.385, 0.125, 0.2112], ["As", 0.1151, 0.875, 0.2112], ["As", 0.385, 0.625, 0.2112], ["As", 0.6151, 0.375, 0.2112], ["As", 0.885, 0.125, 0.2112], ["As", 0.6151, 0.875, 0.2112], ["As", 0.885, 0.625, 0.2112], ["Ga", 0.0, 0.25, 0.169], ["In", 0.25, 0.0, 0.169], ["Ga", 0.0, 0.75, 0.169], ["In", 0.25, 0.5, 0.169], ["Ga", 0.5, 0.25, 0.169], ["In", 0.75, 0.0, 0.169], ["Ga", 0.5, 0.75, 0.169], ["In", 0.75, 0.5, 0.169], ["As", 0.1151, 0.125, 0.1267], ["As", 0.385, 0.375, 0.1267], ["As", 0.1151, 0.625, 0.1267], ["As", 0.385, 0.875, 0.1267], ["As", 0.6151, 0.125, 0.1267], ["As", 0.885, 0.375, 0.1267], ["As", 0.6151, 0.625, 0.1267], ["As", 0.885, 0.875, 0.1267], ["Ga", 0.0034, 0.9971, 0.085], ["In", 0.2448, 0.2581, 0.0839], ["Ga", 0.9989, 0.5034, 0.084], ["In", 0.2509, 0.7483, 0.0833], ["Ga", 0.5053, 0.9966, 0.0857], ["In", 0.7494, 0.2499, 0.0836], ["Ga", 0.4986, 0.4987, 0.0838], ["In", 0.7388, 0.7603, 0.085], ["As", 0.1084, 0.3765, 0.0356], ["As", 0.4155, 0.1516, 0.0484], ["As", 0.1074, 0.8696, 0.0392], ["As", 0.3887, 0.6251, 0.0403], ["As", 0.6165, 0.3763, 0.0408], ["As", 0.8969, 0.1232, 0.0413], ["As", 0.6032, 0.8729, 0.0379], ["As", 0.8721, 0.6275, 0.0479], ["Ga", 0.9649, 0.2823, 0.9921], ["In", 0.2786, 0.0019, 0.0263], ["Ga", 0.938, 0.7442, 0.9949], ["In", 0.2436, 0.5104, 0.9978], ["Ga", 0.5398, 0.2349, 0.9951], ["In", 0.7384, 0.0073, 0.9997], ["Ga", 0.5354, 0.7061, 0.9943], ["In", 0.7569, 0.5013, 0.0], ["N", 0.2418, 0.0197, 0.6484], ["Al", 0.8489, 0.6648, 0.4949], ["N", 0.9528, 0.7584, 0.9011], ["Al", 0.5085, 0.4773, 0.6305], ["N", 0.0742, 0.5324, 0.8976], ["N", 0.8808, 0.0914, 0.4802], ["Al", 0.9341, 0.5075, 0.9332], ["N", 0.8529, 0.9973, 0.8918], ["N", 0.4555, 0.0182, 0.8121], ["N", 0.5826, 0.0179, 0.9012], ["N", 0.5375, 0.5289, 0.5794], ["N", 0.7195, 0.1254, 0.8299], ["N", 0.0686, 0.6863, 0.8238], ["N", 0.2429, 0.4141, 0.7257], ["Al", 0.7985, 0.6644, 0.7349], ["N", 0.8934, 0.1226, 0.7163], ["N", 0.6497, 0.8954, 0.8256], ["N", 0.7125, 0.3607, 0.5856], ["N", 0.3713, 0.4959, 0.8058], ["Al", 0.1888, 0.9059, 0.9521], ["N", 0.1484, 0.4758, 0.6513], ["Al", 0.5444, 0.2273, 0.4465], ["Al", 0.9945, 0.8801, 0.747], ["N", 0.226, 0.8851, 0.5688], ["N", 0.748, 0.6061, 0.4578], ["Al", 0.3435, 0.5212, 0.7514], ["Al", 0.3474, 0.6694, 0.9304], ["N", 0.5487, 0.0796, 0.4669], ["Al", 0.8923, 0.2002, 0.6338], ["N", 0.9696, 0.6303, 0.6173], ["Al", 0.9132, 0.9527, 0.5063], ["Al", 0.0812, 0.287, 0.5772], ["Al", 0.5356, 0.7796, 0.6312], ["Al", 0.0215, 0.1868, 0.7392], ["N", 0.3881, 0.1077, 0.5951], ["Al", 0.2474, 0.6007, 0.6337], ["Al", 0.7652, 0.4346, 0.7903], ["N", 0.7744, 0.2846, 0.7644], ["N", 0.3833, 0.5365, 0.6568], ["N", 0.4191, 0.8718, 0.8741], ["N", 0.6729, 0.1621, 0.9723], ["N", 0.8162, 0.7266, 0.8317], ["Al", 0.4541, 0.8669, 0.8223], ["N", 0.5047, 0.091, 0.6798], ["N", 0.9268, 0.1676, 0.952], ["Al", 0.9747, 0.031, 0.9753], ["Al", 0.613, 0.0332, 0.8027], ["N", 0.8436, 0.1454, 0.5836], ["N", 0.559, 0.7326, 0.6793], ["Al", 0.6041, 0.4689, 0.7152], ["Al", 0.4921, 0.9858, 0.5953], ["Al", 0.6832, 0.3507, 0.6373], ["Al", 0.614, 0.5947, 0.4848], ["N", 0.0431, 0.6162, 0.7023], ["N", 0.2943, 0.6743, 0.7244], ["Al", 0.3373, 0.2345, 0.8691], ["N", 0.6122, 0.4465, 0.5074], ["Al", 0.1627, 0.0338, 0.881], ["Al", 0.7831, 0.8378, 0.7894], ["Al", 0.2706, 0.3907, 0.8252], ["N", 0.6465, 0.6112, 0.9743], ["N", 0.5253, 0.313, 0.631], ["Al", 0.4762, 0.2508, 0.6777], ["Al", 0.7176, 0.0039, 0.8674], ["N", 0.37, 0.9363, 0.7225], ["Al", 0.0901, 0.4621, 0.7045], ["Al", 0.1074, 0.0299, 0.6749], ["N", 0.0642, 0.9811, 0.9325], ["N", 0.0888, 0.7163, 0.5365], ["N", 0.4246, 0.332, 0.4483], ["Al", 0.2459, 0.0252, 0.7443], ["Al", 0.9261, 0.6548, 0.8005], ["Al", 0.3677, 0.6843, 0.474], ["N", 0.9597, 0.3281, 0.6109], ["Al", 0.1785, 0.8084, 0.8082], ["N", 0.3112, 0.0929, 0.8918], ["N", 0.6594, 0.7237, 0.6083], ["Al", 0.944, 0.6779, 0.666], ["Al", 0.156, 0.1048, 0.5074], ["N", 0.1551, 0.8855, 0.8563], ["N", 0.161, 0.8904, 0.7631], ["N", 0.3204, 0.5169, 0.9438], ["N", 0.3744, 0.699, 0.5281], ["Al", 0.9004, 0.9967, 0.6779], ["Al", 0.7269, 0.0599, 0.571], ["N", 0.6203, 0.0678, 0.608], ["N", 0.3595, 0.1513, 0.7514], ["N", 0.0703, 0.4453, 0.5592], ["Al", 0.0257, 0.4809, 0.6141], ["N", 0.6234, 0.0817, 0.7523], ["Al", 0.6569, 0.746, 0.842], ["N", 0.9705, 0.5649, 0.4814], ["N", 0.3004, 0.0, 0.9681], ["N", 0.875, 0.3412, 0.5193], ["N", 0.2203, 0.6578, 0.4604], ["Al", 0.9654, 0.2129, 0.5037], ["Al", 0.6566, 0.0845, 0.6609], ["N", 0.8584, 0.9744, 0.7752], ["N", 0.436, 0.8287, 0.4661], ["N", 0.7986, 0.7033, 0.6834], ["N", 0.1001, 0.1973, 0.4675], ["N", 0.5511, 0.3215, 0.7178], ["Al", 0.3541, 0.1163, 0.9411], ["Al", 0.5956, 0.1645, 0.9241], ["N", 0.3116, 0.6448, 0.8758], ["N", 0.1153, 0.4014, 0.8204], ["N", 0.4902, 0.5627, 0.7354], ["Al", 0.9459, 0.4862, 0.529], ["Al", 0.9536, 0.7057, 0.5715], ["Al", 0.6861, 0.6408, 0.6534], ["Al", 0.2328, 0.5088, 0.8968], ["N", 0.6798, 0.7712, 0.7521], ["Al", 0.9722, 0.0522, 0.5828], ["N", 0.237, 0.2914, 0.5877], ["N", 0.8832, 0.8968, 0.976], ["Al", 0.5406, 0.8506, 0.9082], ["N", 0.4246, 0.8834, 0.6276], ["Al", 0.5349, 0.4952, 0.8388], ["N", 0.6177, 0.726, 0.5207], ["Al", 0.8474, 0.1473, 0.7959], ["Al", 0.5943, 0.6391, 0.7667], ["N", 0.4557, 0.2421, 0.9445], ["N", 0.3503, 0.4216, 0.5314], ["N", 0.8386, 0.8216, 0.4833], ["N", 0.7148, 0.5344, 0.7515], ["N", 0.2688, 0.5861, 0.5828], ["Al", 0.7713, 0.0314, 0.7346], ["Al", 0.9607, 0.106, 0.9027], ["Al", 0.7194, 0.0972, 0.4821], ["Al", 0.9988, 0.3779, 0.7819], ["Al", 0.4756, 0.0968, 0.5152], ["N", 0.0692, 0.1509, 0.8709], ["N", 0.3129, 0.3835, 0.8803], ["Al", 0.5883, 0.3908, 0.5572], ["Al", 0.2253, 0.4449, 0.5644], ["N", 0.4846, 0.208, 0.8504], ["N", 0.548, 0.6482, 0.8201], ["N", 0.9112, 0.7475, 0.7594], ["N", 0.4682, 0.9561, 0.5434], ["N", 0.471, 0.5667, 0.4637], ["Al", 0.2852, 0.4165, 0.6721], ["Al", 0.0939, 0.8763, 0.5372], ["N", 0.6651, 0.7468, 0.895], ["N", 0.4803, 0.7402, 0.9431], ["Al", 0.7125, 0.8466, 0.5135], ["Al", 0.6999, 0.4324, 0.8874], ["Al", 0.3202, 0.0083, 0.5564], ["Al", 0.6388, 0.25, 0.8495], ["Al", 0.0995, 0.6452, 0.4896], ["N", 0.3376, 0.7765, 0.8014], ["Al", 0.6694, 0.6383, 0.5655], ["N", 0.1505, 0.1267, 0.7187], ["N", 0.7616, 0.2353, 0.6649], ["N", 0.6971, 0.2743, 0.9022], ["Al", 0.2553, 0.8756, 0.6227], ["N", 0.2143, 0.7474, 0.6482], ["Al", 0.2651, 0.246, 0.7212], ["Al", 0.4756, 0.0578, 0.7319], ["Al", 0.0189, 0.7974, 0.8568], ["Al", 0.7333, 0.3581, 0.4961], ["Al", 0.843, 0.2732, 0.7133], ["Al", 0.4516, 0.4273, 0.4908], ["Al", 0.8154, 0.6844, 0.8855], ["N", 0.9996, 0.623, 0.9665], ["Al", 0.3879, 0.9812, 0.6699], ["N", 0.986, 0.0718, 0.6388], ["N", 0.0784, 0.967, 0.4931], ["N", 0.0535, 0.1577, 0.5471], ["Al", 0.1648, 0.7126, 0.696], ["Al", 0.5995, 0.6293, 0.9246], ["N", 0.8105, 0.5352, 0.9013], ["N", 0.6929, 0.2453, 0.4642], ["N", 0.6437, 0.4919, 0.6617], ["Al", 0.2764, 0.8017, 0.8799], ["N", 0.9124, 0.4954, 0.8048], ["Al", 0.7883, 0.2533, 0.9462], ["N", 0.7406, 0.9644, 0.686], ["Al", 0.3788, 0.6418, 0.8268], ["Al", 0.4257, 0.4098, 0.9181], ["N", 0.8655, 0.3871, 0.966], ["N", 0.7162, 0.9958, 0.5242], ["Al", 0.9165, 0.8932, 0.9229], ["Al", 0.2402, 0.7202, 0.5557], ["Al", 0.4323, 0.6446, 0.6951], ["Al", 0.3894, 0.1595, 0.8029], ["N", 0.9517, 0.9071, 0.5593], ["N", 0.9907, 0.35, 0.7256], ["Al", 0.6832, 0.8153, 0.7], ["Al", 0.4754, 0.8161, 0.5184], ["Al", 0.1047, 0.2345, 0.8292], ["Al", 0.5228, 0.1969, 0.5959], ["Al", 0.6347, 0.2391, 0.7489], ["N", 0.3186, 0.2627, 0.6708], ["N", 0.2129, 0.7649, 0.9317], ["N", 0.9923, 0.215, 0.7919], ["N", 0.664, 0.4035, 0.8327], ["N", 0.2633, 0.2293, 0.822], ["N", 0.8378, 0.6171, 0.5456], ["N", 0.5119, 0.2397, 0.5441], ["Al", 0.8431, 0.3012, 0.5722], ["Al", 0.3111, 0.8108, 0.7489], ["N", 0.017, 0.9046, 0.6949], ["Al", 0.3469, 0.2589, 0.5487], ["N", 0.5484, 0.4948, 0.8964], ["Al", 0.4509, 0.0375, 0.8683], ["Al", 0.0747, 0.6771, 0.9247], ["Al", 0.0428, 0.5227, 0.8429], ["Al", 0.2833, 0.176, 0.627], ["Al", 0.4033, 0.5658, 0.5557], ["N", 0.3094, 0.1235, 0.5187]]}, "definitions": "The barrier for holes is the channel's valence edge less the insulator's, and that for electrons is the insulator's conduction edge less the channel's. By our own rule, the glass's valence edge passes over one filled level for every 20 anions, which in oxides usually puts it 0.2 to 0.7 eV under the highest, and with nitrogen can put it further. Its conduction edge passes over up to as many empty levels that are spread over fewer than ten atoms.", "run_times": ["r²SCAN and HSE06 on the channel's crystal in our DFT code (8 atoms): 279 s on 16 vCPUs (AMD EPYC).", "melt, quench and vibrations of the glass with PET-MAD, 6 runs (142 atoms): 3,089 to 3,964 s each on 4 vCPUs (AMD EPYC).", "r²SCAN relaxation of the glass in our DFT code, 6 runs (142 atoms): 77 to 174 s each on 16 vCPUs (AMD EPYC, Intel Xeon).", "levels of the glass in our DFT code, once with HSE06 and twice with dielectric-dependent PBE0, 6 runs (142 atoms): 147 to 551 s each on 16 vCPUs (AMD EPYC, Intel Xeon).", "melt and quench of the insulator on the channel with PET-MAD, 10 runs (298 atoms): 671 to 1,492 s each on 16 vCPUs (AMD EPYC, Intel Xeon).", "r²SCAN relaxation of the stack in our DFT code, 10 runs (298 atoms): 387 to 1,276 s each on 16 vCPUs (Intel Xeon)."]}